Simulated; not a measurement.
{"property": "XPS core-level shifts at a defect", "host": "α-quartz SiO₂", "formula": "SiO2", "space_group": "P3_221", "defect": "Ge on a site of Si next to N on a site of O", "symbol": "Ge_Si–N_O(-1)", "charge": -1, "series": ["Core-level shifts of Ge in α-quartz SiO₂", "Core-level shifts of N in α-quartz SiO₂", "Core-level shifts of the host's atoms around a guest on a site of Si next to N on a site of O in α-quartz SiO₂"], "method": "Every value is calculated by DFT, and not measured, in the plane-wave PAW program VASP 6.6.1. The cell has 144 sites, on a lattice from r²SCAN in our DFT code, with one mean-value k-point, a cutoff of 410 eV, a finer grid for the density than usual and the PAW files Ge_d_GW, N, O and Si_GW. The start is the lowest state of this charge in an earlier search of many sites, shapes and spins, in r²SCAN and HSE06. Its relaxation is in the meta-GGA r²SCAN, as a closed shell. That state's bonds, charges and core levels are used to choose at most three atoms, within 5.5 Å of the defect. On that structure, r²SCAN, the screened hybrid HSE06 and the GGA PBEsol give each one's binding energy as the difference of two total energies (ΔSCF), without and with a whole core hole. Its electron leaves the cell, the valence electrons relax, and the atoms and the other core electrons are held. The hole has no spin, and there is no spin–orbit coupling. Such an energy holds a constant of the PAW file, so only its shift is given, from a reference in the same supercell. Our own code aligns each cell with the perfect one by its far atoms' core levels, and takes out the potential of a charged defect's images, as Kumagai and Oba's point charges (Phys. Rev. B 89, 195205) in the crystal's calculated static permittivity. Bader charges are from critic2, with the smooth valence density summed in the whole density's basins, so they can differ from all-electron ones. The warm-ups start from neutral atoms' density, which in a charged cell draws a harmless warning from VASP's mixer (BRMIX).", "definitions": "A positive shift is to a higher binding energy. It's that between two peaks of one sample, with one Fermi level, in the limit of few defects. A defect that moves the Fermi level also moves all the peaks together, which isn't counted. A charged defect's own potential is counted, with no screening by free carriers or by a nearby defect of the other sign. The initial-state part is from the Kohn–Sham core level in the ground state, and the screening part is the rest, which is negative where the electrons screen the hole better than at the reference. The final state is the one that an SCF with a closed shell reached, and there are no satellites, widths or intensities. Few atoms lie beside a dilute defect, so a shift doesn't show that its peak could be seen. A small v is a vacancy.", "lab_check": "This method missed its lab check, whose mark was a mean miss of 25%. On 36 shifts of a host's atom with one or two known bonds changed, r²SCAN's mean miss was 0.63 eV, or 56% of the measured shifts' mean size (59% in HSE06 and 52% in PBEsol). Of the 34 that were measured at 0.3 eV or more, it gave 33 the right sign and 1 almost no shift, but it gave the smaller shift of Si–H in silicon the wrong sign. All are lines of O, C, Si, Ge or As, so no metal's line was checked, and none was measured at a lone defect in a bulk crystal. They are of the same bond at a surface, at an interface or in a film, where its strain, screening and charge differ. Our shift was too large in 13 of the 14 where our defect was charged (mostly O–H), and too small in 15 of the 22 where it was neutral. On 6 shifts between two forms of a guest, mostly in heavily doped or implanted samples, r²SCAN's mean miss was 2.55 eV (89%), with every sign right. Most of that miss is from two shifts in SiO₂ between forms of opposite charge, which it made about 2.5 times too large.", "known_error": "In our tests in r²SCAN, a cell about twice as large moved 35 shifts at 16 charged defects by a mean 0.02 eV (1.5% of their mean size) and at most 0.08, and 12 shifts at 6 neutral ones by a mean 0.04 eV (6%) and at most 0.15, at a deep defect in silicon. A cutoff of 600 eV with harder PAW files for the light elements moved 20 shifts by a mean 0.01 eV (0.7%). Like atoms' core levels in the perfect cells differ by up to 0.04 eV, and mostly by under 0.01, so a shift of under 0.1 eV means little. Searching 61 defects again, with three times the random moves, found a lower state at 7 of their 183 stable charges (4%).", "lines": [{"line": "Ge 2p", "atom": "Ge1", "which": "the defect's own Ge", "neighbours_in_r²SCAN": "1 N at 1.72 Å and 3 O at 1.78 to 1.79 Å", "Bader_charge_in_r²SCAN_e": 2.4, "against": "the line of Ge_Si(0) in the same crystal", "shift_eV": {"r²SCAN": -2.34, "HSE06": -2.36, "PBEsol": -2.25}, "agreement_between_methods": "The three methods agree on the sign. They span 0.11 eV, or 5% of their mean size.", "parts_in_r²SCAN_eV": {"initial_state": -2.11, "screening": -0.23}, "alignment_and_images_included_in_r²SCAN_eV": -0.73, "reference_sites_in_r²SCAN": [{"neighbours": "4 O at 1.73 to 1.74 Å", "Bader_charge_e": 2.58}]}, {"line": "N 1s", "atom": "N2", "which": "the defect's own N", "neighbours_in_r²SCAN": "1 Si at 1.63 Å and 1 Ge at 1.72 Å", "Bader_charge_in_r²SCAN_e": -1.89, "against": "the line of N_O(-1) in the same crystal", "shift_eV": {"r²SCAN": 0.55, "HSE06": 0.55, "PBEsol": 0.54}, "agreement_between_methods": "The three methods agree on the sign. They span 0.01 eV, or 2% of their mean size.", "parts_in_r²SCAN_eV": {"initial_state": 0.83, "screening": -0.28}, "alignment_and_images_included_in_r²SCAN_eV": -0.01, "reference_sites_in_r²SCAN": [{"neighbours": "2 Si at 1.62 Å", "Bader_charge_e": -2.25}]}, {"line": "O 1s", "atom": "O6", "which": "the O whose bonds the defect changes most, or one of several such, which is on or near a site of its own, 1.8 Å from the nearest part of the defect", "neighbours_in_r²SCAN": "1 Si at 1.60 Å and 1 Ge at 1.79 Å", "Bader_charge_in_r²SCAN_e": -1.49, "against": "the line of O in the perfect crystal", "shift_eV": {"r²SCAN": -1.79, "HSE06": -1.77, "PBEsol": -1.73}, "agreement_between_methods": "The three methods agree on the sign. They span 0.06 eV, or 3% of their mean size.", "parts_in_r²SCAN_eV": {"initial_state": -1.32, "screening": -0.47}, "alignment_and_images_included_in_r²SCAN_eV": -0.73, "reference_sites_in_r²SCAN": [{"neighbours": "2 Si at 1.61 to 1.62 Å", "Bader_charge_e": -1.63}]}], "structure_in_r²SCAN": {"shape": "One Ge lies on a 4-fold site of Si, with 1 N at 1.72 Å and 3 O at 1.78 to 1.79 Å. One N lies 0.34 Å from a 2-fold site of O, with 1 Si at 1.63 Å and 1 Ge at 1.72 Å. Those two atoms are 1.72 Å apart.", "largest_force_eV_per_Å": 0.03, "triplet_above_the_closed_shell_at_this_structure_and_k_point_eV": 4.98, "nearest_and_most_shifted_atoms": {"columns": "atom, x, y and z (Å from the defect's middle), Bader charge (e), and initial-state shift (eV; Ge 2p, N 1s, O 1s and Si 2p) from its own site in the perfect crystal, or for one of the defect's own atoms from its reference", "rows": ["Ge1 0.427 0.329 -0.670 +2.40 -2.11", "N2 -0.427 -0.329 0.670 -1.89 +0.83", "Si3 -1.968 0.028 1.073 +3.20 -1.99", "O4 -0.038 1.884 -1.396 -1.49 -1.26", "O5 2.142 0.597 -0.267 -1.49 -1.29", "O6 0.504 -0.705 -2.124 -1.49 -1.32", "O7 -2.719 -1.296 1.679 -1.64 -1.28", "O8 -2.084 1.183 2.256 -1.64 -1.27", "O9 -2.973 0.575 -0.121 -1.64 -1.22", "Si10 2.959 0.071 1.011 +3.25 -0.99", "O11 0.508 -0.814 3.539 -1.63 -0.87", "Si12 1.438 -1.905 -2.604 +3.25 -0.97", "Si13 -1.019 2.359 -2.567 +3.25 -0.95", "O14 2.393 -1.301 1.653 -1.63 -0.85", "Si15 1.431 -1.904 2.802 +3.26 -0.74", "O16 0.515 -3.095 2.211 -1.63 -0.75"]}, "references": {"Ge_Si(0)": "One Ge lies on a 4-fold site of Si, with 4 O at 1.73 to 1.74 Å.", "N_O(-1)": "One N lies on a 2-fold site of O, with 2 Si at 1.62 Å."}, "primitive_cell_Å": ["4.9192 0.0000 0.0000", "-2.4596 4.2602 0.0000", "0.0000 0.0000 5.4160"], "supercell_matrix": [[-2, 1, 0], [-2, -3, 0], [2, 1, 2]], "nearest_image_Å": 13}, "run_times": ["r²SCAN relaxation in VASP, with core levels and a triplet's single point, 3 runs (144 atoms): 695 to 1,355 s each on 16 vCPUs (AMD EPYC, Intel Xeon).", "r²SCAN relaxation of the perfect cell in VASP, with core levels (144 atoms): 308 s on 16 vCPUs (AMD EPYC).", "r²SCAN single point in VASP, and its Bader charges in critic2, 4 runs (144 atoms): 315 to 444 s each on 16 vCPUs (AMD EPYC, Intel Xeon).", "r²SCAN single points without a core hole and with each, in VASP, from a semilocal warm-up, 4 runs (144 atoms): 367 to 750 s each on 16 vCPUs (AMD EPYC).", "HSE06 single point without a core hole, in VASP, from a semilocal warm-up, 4 runs (144 atoms): 564 to 692 s each on 16 vCPUs (AMD EPYC, Intel Xeon).", "HSE06 single point with a core hole, in VASP, from a semilocal warm-up, 6 runs (144 atoms): 535 to 984 s each on 16 vCPUs (AMD EPYC, Intel Xeon).", "PBEsol single points without a core hole and with each, in VASP, from a semilocal warm-up, 4 runs (144 atoms): 124 to 370 s each on 16 vCPUs (AMD EPYC).", "PBEsol single point without a core hole, in VASP, from a semilocal warm-up (144 atoms): 79 s on 16 vCPUs (Intel Xeon)."]}